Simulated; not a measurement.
{"material": "amorphous SiO₂/largely crystalline HfO₂ with an oxide layer of La", "family": "dipole layers between amorphous silica and largely crystalline hafnia", "design": {"dopant": "La", "codopant": null, "share": 50}, "added_cations_1e14_per_cm2": {"La": 7.26}, "method": "Learned potentials made this structure. NEP89 quenched the two films, and PET-MAD relaxed them, and then, with every mass set to 25 u, melted the middle of the stack at 5000 K, held it at 3200 K for 4.5 ps, cooled it to 1400 K in 9 ps and then to 100 K, and relaxed it. r²SCAN at 500 eV (PAW, Γ point, dipole correction) then relaxed it for up to 12 steps, towards 0.12 eV/Å. Atoms tagged 0 stayed where the potentials put them, and those tagged 2 moved as one body. The undoped stacks' and crystalline oxides' values were calculated beforehand in the DFT code, with the same PAW files. A threshold shift is the vacuum step of a blank, which is the same stack with a layer of HfO₂, less this stack's.", "check_against_measurements": "This method missed its check: for six elements, differences between mean shifts were 0.32 V off, where 0.25 was allowed and predicting no change gives 0.44. That supports a large change's direction, and not its size. The other quantities are unchecked.", "limits": "There is no silicon channel, gate metal or fixed charge, and the layer was put at the interface by hand. The potentials have no explicit long-range electrostatics. PET-MAD's energies favour large dipoles more than r²SCAN's do, so it probably exaggerates differences between layers. The slab's free faces can set its gap. The melt's height is fixed by an assumed volume for each oxide, which the added thickness mostly repeats.", "note": "This is one small glass. Its step scatters from glass to glass by 0.6 to 1.2 V, depending on the layer, so only the mean of many is a prediction. A state's shares are as the DFT code divides it among the atoms, and another division would give other shares.", "zero_of_the_shifts": "The blank only adds HfO₂ to HfO₂, which should shift nothing, yet its vacuum step lies 0.26 ± 0.05 V from that of the stack with no layer, for an unknown cause. So the zero of these shifts is unsure by about that much, and those from the blank were mostly more negative than the measured ones.", "threshold_shift_of_all_cells_V": {"mean": -0.573, "standard_error": 0.06, "cells": 127, "mean_from_the_stack_with_no_layer": -0.309}, "r2SCAN": {"vacuum_step_hafnia_less_silica_eV": -0.263, "slab_gap_eV": 4.212, "highest_filled_state_shares": {"Si": 0.0, "O": 0.93, "Hf": 0.01, "La": 0.05}, "lowest_empty_state_shares": {"Si": 0.13, "O": 0.59, "Hf": 0.07, "La": 0.22}, "threshold_shift_V": -1.65, "largest_force_left_eV_per_angstrom": 0.106, "dopants": {"La": {"effective_coordination_number": 5.43, "oxygen_bond_angstrom": 2.424, "share_of_its_oxygens_on_Si": 0.45, "share_of_its_oxygens_on_Hf": 0.55}}, "Si_O_Si_bridges": 42, "oxygens_on_one_Si": 12, "O_O_bonds": 0}, "structure_from_the_learned_potentials": {"cell_angstrom": [10.5, 10.5, 29.0], "elements": "Si Si O O O O Si Si O Si Si Si O O Si O O O O O Si Si Si O Si Si O O Si Si O Si O O O O O Si Si O O O O O O O O O O O Si O Si O O O Si O O O Si O O O O O O O O Si Si O O O O O O O O Hf Hf O Hf Hf O O Hf O O Hf Hf O O O Hf O O O O O O O Hf O O Hf Hf Hf Hf O O Hf Hf O O O Hf Hf O O O O O O Hf O O Hf Hf O O O O Hf O O Hf O O O Hf O Hf O La O O La O O La O La O La La La O O O O La O O", "tags": "01010001011101111101010101100000111011110001101110110101101000011001101012222211222222211221121212121111111222211221222111212212121221111122111111111111111111111111", "positions_angstrom": [[0.085, 1.847, 6.088], [1.118, 9.285, 9.532], [5.733, 1.923, 8.75], [9.089, 6.306, 10.174], [9.48, 2.924, 5.456], [9.494, 8.159, 6.028], [8.336, 3.964, 6.083], [1.283, 1.218, 11.218], [6.788, 7.422, 5.798], [1.886, 6.736, 10.01], [6.896, 1.954, 9.862], [2.303, 3.779, 10.487], [6.843, 3.628, 5.509], [8.172, 4.703, 11.93], [3.852, 8.458, 10.678], [1.712, 5.158, 9.8], [5.68, 4.366, 12.457], [6.815, 7.102, 12.85], [8.656, 5.58, 5.979], [4.962, 8.862, 11.786], [0.212, 9.227, 6.379], [9.478, 4.9, 10.938], [4.4, 2.756, 8.355], [10.252, 1.237, 15.103], [8.275, 7.118, 6.46], [7.706, 6.946, 9.619], [0.493, 0.036, 10.352], [4.267, 8.167, 5.016], [3.259, 9.254, 5.766], [3.869, 7.798, 8.135], [1.657, 8.867, 5.655], [5.261, 3.991, 5.77], [2.748, 0.853, 11.712], [6.527, 5.939, 10.149], [3.069, 0.762, 18.319], [4.216, 2.88, 5.145], [2.731, 9.435, 9.976], [7.093, 0.648, 12.743], [6.658, 4.708, 11.252], [3.708, 3.372, 9.692], [1.594, 2.156, 5.538], [10.28, 0.24, 5.892], [2.362, 7.375, 8.563], [4.797, 8.026, 9.418], [1.344, 2.501, 10.2], [8.092, 7.309, 8.08], [8.349, 1.581, 9.239], [6.8, 3.488, 10.232], [8.468, 1.343, 13.132], [3.715, 9.208, 7.337], [9.968, 0.826, 13.576], [7.4, 8.301, 10.493], [5.203, 6.975, 5.695], [5.602, 1.159, 18.1], [8.313, 3.641, 7.664], [7.324, 9.539, 12.702], [6.529, 8.338, 11.902], [0.012, 2.103, 7.689], [0.682, 7.851, 10.302], [4.516, 6.73, 7.135], [3.172, 1.799, 5.816], [5.078, 5.465, 5.07], [3.427, 1.845, 7.426], [10.407, 6.004, 16.873], [9.666, 3.755, 9.813], [3.462, 0.288, 5.259], [4.916, 3.97, 7.382], [5.941, 0.894, 13.827], [6.541, 1.125, 11.249], [9.313, 2.744, 8.557], [2.634, 3.836, 16.641], [0.502, 9.185, 7.997], [9.311, 4.169, 14.979], [4.414, 4.411, 22.171], [1.937, 2.656, 23.929], [4.746, 6.161, 23.983], [9.996, 2.654, 23.983], [1.937, 6.158, 23.929], [4.76, 10.023, 16.259], [9.53, 5.858, 18.667], [3.303, 9.658, 22.456], [7.186, 9.66, 23.927], [5.891, 7.907, 23.557], [0.639, 4.403, 23.558], [4.413, 0.909, 22.172], [1.886, 7.909, 21.97], [0.638, 7.905, 23.557], [5.898, 9.694, 19.906], [5.458, 4.159, 18.4], [0.642, 0.904, 23.558], [8.554, 9.657, 22.456], [0.695, 6.46, 19.69], [5.961, 6.301, 19.71], [9.666, 0.906, 22.171], [4.317, 2.61, 18.839], [7.136, 7.904, 21.97], [5.686, 2.546, 20.288], [1.937, 9.656, 23.929], [0.281, 9.293, 16.839], [7.188, 6.16, 23.93], [0.049, 4.061, 18.992], [3.173, 9.693, 20.334], [6.896, 4.371, 19.836], [2.786, 4.36, 18.208], [2.721, 2.653, 20.243], [2.104, 7.908, 19.866], [1.682, 4.612, 19.896], [3.302, 6.16, 22.456], [5.888, 0.907, 23.558], [4.745, 9.657, 23.982], [7.184, 2.656, 23.928], [4.603, 9.702, 18.345], [10.288, 7.622, 15.858], [9.996, 6.155, 23.98], [1.886, 4.408, 21.973], [8.252, 0.724, 18.087], [8.553, 2.654, 22.457], [8.553, 6.155, 22.455], [4.743, 2.661, 23.984], [8.417, 9.749, 20.279], [0.4, 1.067, 18.4], [6.015, 8.24, 17.84], [9.664, 4.403, 22.172], [8.212, 2.664, 20.294], [3.303, 2.66, 22.456], [7.136, 0.907, 21.971], [0.675, 9.422, 19.818], [5.888, 4.409, 23.559], [9.638, 9.835, 18.525], [7.133, 4.409, 21.973], [8.054, 4.57, 18.148], [1.886, 0.91, 21.971], [9.664, 7.906, 22.168], [7.089, 7.948, 19.713], [8.36, 6.118, 20.352], [3.108, 6.142, 20.328], [7.072, 0.999, 19.794], [0.109, 5.349, 11.967], [4.414, 7.909, 22.169], [9.996, 9.655, 23.982], [1.761, 0.7, 19.839], [3.213, 8.152, 18.195], [5.22, 1.484, 15.805], [8.581, 7.744, 14.95], [4.223, 2.277, 12.577], [3.022, 7.114, 11.126], [3.538, 1.613, 14.634], [6.427, 8.364, 15.381], [2.584, 3.912, 12.053], [2.83, 5.019, 15.613], [0.907, 4.582, 14.12], [0.408, 1.681, 12.528], [1.789, 0.684, 16.158], [0.633, 7.004, 14.195], [9.622, 7.728, 12.61], [7.151, 4.723, 14.526], [9.277, 2.798, 17.004], [5.875, 6.315, 15.718], [1.273, 3.024, 16.348], [3.893, 2.766, 16.76], [8.751, 7.893, 18.333], [4.646, 6.182, 17.716], [10.215, 9.754, 13.34], [6.725, 2.774, 15.705]]}, "structure_after_r2SCAN": {"cell_angstrom": [10.5, 10.5, 29.0], "elements": "Si Si O O O O Si Si O Si Si Si O O Si O O O O O Si Si Si O Si Si O O Si Si O Si O O O O O Si Si O O O O O O O O O O O Si O Si O O O Si O O O Si O O O O O O O O Si Si O O O O O O O O Hf Hf O Hf Hf O O Hf O O Hf Hf O O O Hf O O O O O O O Hf O O Hf Hf Hf Hf O O Hf Hf O O O Hf Hf O O O O O O Hf O O Hf Hf O O O O Hf O O Hf O O O Hf O Hf O La O O La O O La O La O La La La O O O O La O O", "tags": "01010001011101111101010101100000111011110001101110110101101000011001101012222211222222211221121212121111111222211221222111212212121221111122111111111111111111111111", "positions_angstrom": [[0.085, 1.847, 6.088], [1.167, 9.314, 9.509], [5.733, 1.923, 8.75], [9.134, 6.327, 10.117], [9.48, 2.924, 5.456], [9.494, 8.159, 6.028], [8.336, 3.964, 6.083], [1.37, 1.276, 11.131], [6.788, 7.422, 5.798], [1.898, 6.756, 10.026], [6.92, 1.974, 9.826], [2.362, 3.819, 10.446], [6.843, 3.628, 5.509], [8.267, 4.733, 11.897], [3.893, 8.478, 10.674], [1.783, 5.183, 9.745], [5.788, 4.393, 12.465], [6.94, 7.179, 12.798], [8.656, 5.58, 5.979], [5.03, 8.897, 11.752], [0.212, 9.227, 6.379], [9.559, 4.946, 10.897], [4.4, 2.756, 8.355], [10.477, 1.461, 14.977], [8.275, 7.118, 6.46], [7.735, 6.958, 9.613], [0.555, 0.092, 10.29], [4.267, 8.167, 5.016], [3.259, 9.254, 5.766], [3.869, 7.798, 8.135], [1.657, 8.867, 5.655], [5.261, 3.991, 5.77], [2.824, 0.898, 11.644], [6.572, 5.955, 10.158], [3.456, 1.082, 18.085], [4.216, 2.88, 5.145], [2.778, 9.449, 9.955], [7.232, 0.72, 12.662], [6.744, 4.723, 11.247], [3.784, 3.412, 9.694], [1.594, 2.156, 5.538], [10.28, 0.24, 5.892], [2.362, 7.375, 8.563], [4.814, 8.013, 9.407], [1.44, 2.539, 10.094], [8.092, 7.309, 8.08], [8.362, 1.574, 9.207], [6.855, 3.502, 10.219], [8.598, 1.43, 13.026], [3.715, 9.208, 7.337], [10.118, 0.986, 13.488], [7.441, 8.346, 10.429], [5.203, 6.975, 5.695], [5.987, 1.419, 17.922], [8.313, 3.641, 7.664], [7.434, 9.605, 12.623], [6.606, 8.398, 11.851], [0.012, 2.103, 7.689], [0.715, 7.899, 10.296], [4.516, 6.73, 7.135], [3.172, 1.799, 5.816], [5.078, 5.465, 5.07], [3.427, 1.845, 7.426], [10.881, 6.272, 16.651], [9.711, 3.762, 9.794], [3.462, 0.288, 5.259], [4.916, 3.97, 7.382], [6.112, 0.997, 13.752], [6.596, 1.131, 11.193], [9.313, 2.744, 8.557], [3.045, 4.107, 16.412], [0.502, 9.185, 7.997], [9.604, 4.422, 14.862], [4.872, 4.721, 21.943], [2.395, 2.965, 23.701], [5.204, 6.47, 23.755], [10.454, 2.963, 23.756], [2.395, 6.468, 23.702], [5.098, 10.241, 16.135], [9.96, 6.126, 18.43], [3.761, 9.967, 22.228], [7.644, 9.969, 23.7], [6.349, 8.216, 23.33], [1.098, 4.712, 23.33], [4.872, 1.218, 21.944], [2.344, 8.218, 21.742], [1.097, 8.214, 23.329], [6.334, 9.986, 19.741], [5.874, 4.464, 18.229], [1.1, 1.213, 23.331], [9.012, 9.966, 22.228], [1.118, 6.759, 19.45], [6.399, 6.588, 19.569], [10.124, 1.215, 21.943], [4.742, 2.913, 18.637], [7.594, 8.214, 21.742], [6.111, 2.835, 20.082], [2.395, 9.966, 23.701], [0.652, 9.549, 16.622], [7.646, 6.469, 23.702], [0.467, 4.352, 18.808], [3.605, 10.015, 20.095], [7.335, 4.668, 19.623], [3.172, 4.631, 17.984], [3.157, 2.958, 20.029], [2.485, 8.214, 19.658], [2.104, 4.916, 19.682], [3.76, 6.47, 22.228], [6.347, 1.216, 23.33], [5.203, 9.966, 23.755], [7.642, 2.966, 23.7], [4.983, 9.986, 18.218], [10.558, 7.891, 15.686], [10.455, 6.464, 23.753], [2.344, 4.717, 21.745], [8.634, 0.969, 17.876], [9.011, 2.964, 22.229], [9.011, 6.464, 22.228], [5.201, 2.97, 23.756], [8.858, 10.027, 20.061], [0.784, 1.345, 18.181], [6.382, 8.509, 17.707], [10.122, 4.712, 21.944], [8.656, 2.948, 20.052], [3.761, 2.969, 22.228], [7.594, 1.216, 21.744], [1.096, 9.736, 19.606], [6.346, 4.718, 23.331], [10.047, 10.112, 18.318], [7.592, 4.718, 21.745], [8.467, 4.865, 17.92], [2.344, 1.219, 21.743], [10.122, 8.215, 21.941], [7.522, 8.233, 19.498], [8.818, 6.426, 20.119], [3.54, 6.453, 20.08], [7.486, 1.282, 19.59], [0.219, 5.458, 11.86], [4.873, 8.218, 21.941], [10.454, 9.964, 23.755], [2.172, 1.019, 19.613], [3.572, 8.468, 17.993], [5.565, 1.685, 15.692], [8.817, 7.886, 14.816], [4.348, 2.332, 12.48], [3.047, 7.146, 11.131], [3.793, 1.774, 14.554], [6.668, 8.557, 15.249], [2.651, 3.958, 12.007], [3.203, 5.295, 15.386], [1.196, 4.874, 14.041], [0.491, 1.819, 12.385], [2.105, 0.897, 15.969], [0.864, 7.275, 14.008], [9.724, 7.885, 12.523], [7.41, 4.901, 14.49], [9.666, 3.024, 16.854], [6.183, 6.506, 15.662], [1.688, 3.277, 16.124], [4.357, 3.114, 16.54], [9.173, 8.168, 18.07], [4.969, 6.477, 17.645], [10.357, 9.911, 13.282], [7.116, 2.885, 15.555]]}, "run_times": ["melt and quench of 2 cells with the learned potential PET-MAD, 64 runs (164 atoms): 2,375 to 5,383 s each on 4 vCPUs (AMD EPYC, Intel Xeon).", "r²SCAN relaxation, 128 runs (164 atoms): 133 to 978 s each on 16 vCPUs (AMD EPYC, Intel Xeon).", "HSE06 single point, 4 runs (164 atoms): 462 to 799 s each on 16 vCPUs (AMD EPYC, Intel Xeon)."]}